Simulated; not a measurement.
{"formula": "Mn6Zn2CN", "space_group": "P4/mmm", "property": "Bader charges", "method": {"name": "r²SCAN, with Bader's analysis of the density", "program": "our DFT code", "known_error": "In our tests on over 100 crystals, our DFT code's and VASP's mean charges of an element differed by 0.01 e in the median, and by about 0.3 e at most, in perchlorates, where our DFT code's match a calculation with all the electrons."}, "notes": ["Sites are numbered by element in the order of the structure's list, and are given only where an element's atoms differ by 0.05 e or more.", "A Bader charge is not an oxidation state: in a salt it's usually smaller, and in an alloy it also counts how the atoms share the space.", "Our own script averages the atoms' charges, and gives any maximum of the density on a bond between two like atoms of a non-metal or metalloid to those atoms.", "Electrons between the atoms, as in an electride, count as an atom's unless the density has a maximum there.", "The remaining notes are on the crystal's structure and ground state.", "r²SCAN can give a metal moments that are too large, or that the real one lacks, and can choose the wrong order.", "r²SCAN's large moments on Mn made several metals' volumes over 5% too large in our tests."], "caution": "The crystal's structure or ground state is in some doubt; see the notes after the results.", "structure": {"cell": {"a": 3.991, "c": 7.864}, "sites": [["Mn", "2e", 0, 0.5, 0.5], ["Mn", "2f", 0, 0.5, 0], ["Mn", "2g", 0, 0, 0.2505], ["Zn", "2h", 0.5, 0.5, 0.2379], ["C", "1a", 0, 0, 0], ["N", "1b", 0, 0, 0.5]], "relaxed_in": "r²SCAN", "starting_structure": "a calculated one from the Materials Project"}, "values": {"mean_charges_e": {"Mn": 0.72, "Zn": -0.46, "C": -1.68, "N": -1.7}, "charges_of_unlike_sites_e": {"Mn1": 0.76, "Mn2": 0.69, "Mn3": 0.7}, "mean_basin_volumes_Å3": {"Mn": 11.9, "Zn": 16.8, "C": 10.4, "N": 9.9}}, "ground_state": {"method": "r²SCAN", "program": "our DFT code", "energy_above_hull_meV_per_atom": 0, "magnetic_order": "ferrimagnetic", "kind_of_order_is_decided_in_this_method": false}, "notes_on_the_results": {"notes": ["The remaining notes are on the crystal's structure and ground state.", "The magnetic order is undecided, since the lowest states are too close to rank with confidence."]}, "run_times": {"this_property": ["Our DFT code, r²SCAN single point with Bader charges (10 atoms, 784 k-points, spin-polarised): 32 s on 16 vCPUs (AMD EPYC)."]}}